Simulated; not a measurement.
{"formula": "Ra2MgPuO6", "space_group": "Fm-3m", "property": "magnetic ground state among collinear orders", "method": {"name": "r²SCAN+U (U = 1 eV on Pu)", "program": "dft", "known_error": "Our tests don't give its error for the magnetic order of a compound of Np or Pu, and it can choose the wrong order, or give one to a crystal that really has none."}, "notes": ["The moments are spins alone, and a site's is that within a sphere whose radius is about 0.4 of its atom's shortest bond.", "The values with spin–orbit coupling rest on a further run, with no atom moved and the spins started along c. All the others leave it out. A small change in an actinide's spin doesn't show that the coupling matters little.", "Nearly all the compounds of Ra from which the hull is built are copies of like elements' compounds, so a missing competing phase is likelier than usual.", "The moments on plutonium are the spins alone, without the orbital moment, which opposes the spin and is usually as large or larger. The real moments on plutonium, and their order, may be quite different, or they may vanish.", "With spin–orbit coupling a gap in r²SCAN+U is usually too narrow, so it needn't be nearer the real one than the gap without."], "caution": "Some of these results are doubtful; see the notes after them.", "values": {"magnetic_order": "antiferromagnetic", "kind_of_order_is_decided_in_this_method": true, "net_moment_μB_per_formula_unit": 0.0, "site_moments_μB": {"Pu": [2.14, -2.14], "O": [0.08, -0.08]}, "with_spin_orbit": {"sizes_of_spin_moments_μB": {"Pu": 1.95}}, "without_it_on_the_same_k_points": {"sizes_of_spin_moments_μB": {"Pu": 2.14}}, "list_of_orders": [{"order": "the ground state's order (spins opposed in 2/3 of the Pu–Pu pairs at 5.97 Å and 2/3 at 6.00 Å)", "energy_meV_per_magnetic_atom": -1.6}, {"order": "spins opposed in 2/3 of the Pu–Pu pairs at 5.97 Å and 1/3 at 6.00 Å", "energy_meV_per_magnetic_atom": -1.3}, {"order": "spins opposed in none of the Pu–Pu pairs at 5.97 Å and all at 6.00 Å", "energy_meV_per_magnetic_atom": -1.2}, {"order": "parallel spins", "energy_meV_per_magnetic_atom": 0}]}, "structure": {"cell": {"a": 8.466}, "sites": [["Ra", "8c", 0.25, 0.25, 0.25], ["Mg", "4a", 0, 0, 0], ["Pu", "4b", 0.5, 0.5, 0.5], ["O", "24e", 0.2546, 0, 0]], "relaxed_in": "r²SCAN+U (U = 1 eV on Pu)", "starting_structure": "a guess, made by putting other elements into another crystal's structure, with its cell estimated from like compounds, by learned potentials and a fit to DFT's volumes"}, "ground_state": {"method": "r²SCAN+U", "program": "dft", "energy_above_hull_meV_per_atom": 0}, "notes_on_the_results": {"notes": ["By their coarse meshes of k-points, the list's energies can be several meV off.", "Spins are opposed in 2/3 of the Pu–Pu pairs at 5.99 Å and in none at 8.47 Å. The spins form alternating (100) layers, 4.2 Å apart.", "This is the lowest state found from five collinear starts. The list's distances and energies, per Pu, are from rougher runs with fewer k-points, on the structure relaxed from parallel spins. With the full k-points, and relaxed only where that promised a gain, this state lies 1.7 meV per Pu below parallel spins. Relaxing this order promised next to no gain, so its structure is the one to which the parallel start relaxed. The list leaves out the state without moments, which lies at +412.", "An order of the f orbitals strains the crystal by up to 0.4%, which is averaged out in the structure that is given.", "The electrons with a U may settle in several states, and this is the lowest that a search found in this cell. The orbitals with a U have less symmetry than the starting structure, and the atoms were free to follow."]}}